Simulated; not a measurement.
{"formula": "KBiSnS3", "space_group": "P2_1/m", "property": "Mössbauer parameters", "of": {"nucleus": "119Sn"}, "method": {"name": "r²SCAN+rVV10", "program": "dft", "known_error": "In our tests its isomer shifts missed 27 measured ones by 0.12 mm/s on average, and its splittings were typically a quarter off, and too large for tin(II)."}, "notes": ["The parameters are for atoms at rest. Velocities are for the γ ray of 23.87 keV. The splitting has the sign of eQVzz, for the excited level's tabulated quadrupole moment Q of −132 mb (Stone, IAEA, INDC(NDS)-0833, 2021).", "The isomer shift is against CaSnO₃ or SnO₂, from the density at the nucleus by a straight line that is fitted to the measured shifts of 27 sites. How well it ranks similar crystals hasn't been tested.", "Spin–orbit coupling is left out, which can move the gradients at and beside Bi and Sn. In our tests it moved some heavy elements' by next to nothing, and Bi's in Bi₂Se₃ by over half.", "The remaining notes are on the crystal's structure and ground state.", "Without spin–orbit coupling, the gap in r²SCAN+rVV10 of a compound of Pb, Bi or Po can be far wider than the real one, as it is in PbTe and Bi₂Te₃.", "With spin–orbit coupling a gap in r²SCAN+rVV10 is usually too narrow, so it needn't be nearer the real one than the gap without."], "caution": "The crystal's structure or ground state is in some doubt; see the notes after the results.", "values": {"sites": {"Sn": {"isomer_shift_mm_per_s": 3.13, "quadrupole_splitting_mm_per_s": 1.31, "Vzz_1e21_V_per_m2": -15.7, "asymmetry": 0.22, "Vzz_axis": "along c"}}}, "structure": {"cell": {"a": 7.549, "b": 3.987, "c": 11.629, "beta": 106.46}, "sites": [["K", "2e", 0.079, 0.25, 0.18], ["Bi", "2e", 0.5667, 0.25, 0.1509], ["Sn", "2e", 0.3012, 0.25, 0.5435], ["S", "2e", 0.254, 0.25, 0.95], ["S", "2e", 0.5846, 0.25, 0.7362], ["S", "2e", 0.8516, 0.25, 0.3722]], "relaxed_in": "r²SCAN+rVV10", "starting_structure": "a calculated one from the Alexandria database"}, "ground_state": {"method": "r²SCAN+rVV10", "program": "dft", "energy_above_hull_meV_per_atom": 43, "magnetic_order": "none"}, "notes_on_the_results": {"notes": ["By Löwdin's projections, Sn's valence shell holds 1.77 s and 1.80 p electrons, of which the p orbital along the axis of Vzz holds 0.76 electrons, and the two across it 0.52 each on average. These counts move charge from anions to cations, so they compare only between sites with like neighbours, and to about 0.03 electron. In our tests such counts followed large changes of a gradient, but not always those of about 10%. In a few test crystals an s electron was worth about +3.6 mm/s of shift, and a p electron −0.4.", "The remaining notes are on the crystal's structure and ground state.", "The crystal's relaxation moved far from the starting structure."]}, "run_times": {"this_property": ["r²SCAN+rVV10 single point with electric field gradients (12 atoms, 120 k-points): 7 s on 16 vCPUs (Intel Xeon).", "r²SCAN+rVV10 single point (12 atoms, 120 k-points): 10 s on 16 vCPUs (Intel Xeon).", "Together these used 4.5 vCPU-minutes."]}}